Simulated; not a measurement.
{"formula": "Pd2HfAl", "space_group": "Fm-3m", "property": "the formation energy and the cohesive energy", "method": {"name": "the RPA on formation and cohesion, starting from the crystal as relaxed in r²SCAN", "program": "VASP 6.6.1", "as_run": ["VASP calculated the energy by the RPA, with exact exchange, on r²SCAN's orbitals, for the structure that r²SCAN relaxed, and moved no atom."], "by_quantity": ["formation energy, cohesive energy: RPA"], "in_general": "Exact exchange plus correlation in the random-phase approximation (RPA), on r²SCAN's orbitals, for the relaxed crystal, its elements and most free atoms, without vibrations. It takes metals and magnets. In our tests it missed 41 measured formation enthalpies by 0.05 eV per atom on average, and r²SCAN by 0.07. Twelve light insulators' cohesive energies were 0.1 to 0.4 eV per atom below the measurements in Goldzak et al. (2022). VASP gives the exchange and correlation energies. In a second check, our DFT code repeats them for the crystal and most elements, but no free atom. Our own scripts combine and extrapolate runs with several cutoffs, k-meshes, boxes and frozen cores.", "caveats": ["The error is judged from the changes with the k-mesh and from tests against a second program. The cohesive energy's error also has an allowance for the free atoms, which is largest, and partly a guess, for an open d shell. Both errors leave out the RPA's own error.", "The RPA's orbitals, r²SCAN's and not PBEsol's, were chosen here partly because they matched measured energies and volumes slightly better, in tests that may have included this crystal."]}, "notes": ["VASP calculated the energy by the RPA, with exact exchange, on r²SCAN's orbitals, for the structure that r²SCAN relaxed, and moved no atom.", "The exact exchange has a correction for the frozen outer core of Al, from separate runs with and without those shells in the valence.", "The error is judged from the changes with the k-mesh and from tests against a second program. The cohesive energy's error also has an allowance for the free atoms, which is largest, and partly a guess, for an open d shell. Both errors leave out the RPA's own error. The calculations went as far as 125 k-points for Pd₂HfAl, with reduced cutoffs on the finest mesh."], "structure": {"cell": {"a": 6.386}, "sites": [["Pd", "8c", 0.25, 0.25, 0.25], ["Hf", "4a", 0, 0, 0], ["Al", "4b", 0.5, 0.5, 0.5]], "relaxed_in": "r²SCAN", "starting_structure": "a calculated one from the Materials Project"}, "values": {"formation_energy_by_the_RPA_in_eV_per_atom": -0.82, "cohesive_energy_by_the_RPA_in_eV_per_atom": 5.0}, "notes_on_the_results": {"notes": ["Formation energy by the RPA: −0.82 ± 0.03 eV per atom, from fcc Pd (space group Fm-3m), hcp Hf (space group P6_3/mmc) and fcc Al (space group Fm-3m), whose energies were found beforehand. Solid Pd, Hf and Al are as r²SCAN+rVV10 relaxed them.", "r²SCAN itself gives a formation energy of −0.835 eV per atom. From the RPA's forms of the elements, without the false moments that it gives metallic Pd, it would give about −0.84.", "Cohesive energy by the RPA: 5.00 ± 0.10 eV per atom, from free atoms, without zero-point motion. For comparison, it gives 3.57 for fcc Pd, 6.3 ± 0.3 for hcp Hf and 3.22 for fcc Al, in eV per atom.", "r²SCAN itself gives a cohesive energy of 5.37 eV per atom. On the same structure as the RPA, exact exchange alone gives 1.8 eV per atom. All of these leave out spin–orbit coupling, which lowers a free atom of Hf, whose shell is open. That alone would make a measured cohesive energy lower."], "on_the_method": {"uncertainty_of_the_calculation": {"formation energy": "0.03 eV per atom", "cohesive energy": "0.1 eV per atom"}}}, "run_times": {"this_calculation": ["Choice of k-meshes: 2 s on 4 vCPUs (Intel Xeon).", "VASP, r²SCAN ground state (4 atoms, 18×18×18 k-mesh): 2.0 min on 16 vCPUs (AMD EPYC).", "VASP, RPA@r²SCAN total energy with its ground state (4 atoms, 3×3×3 k-mesh, 460 eV cutoff, all bands, 307 eV response cutoff): 5.7 min on 32 vCPUs (Intel Xeon).", "VASP, EXX@r²SCAN energy with its ground state, 2 runs (4 atoms, 3×3×3 k-mesh): 27 to 33 s each on 16 vCPUs.", "VASP, RPA@r²SCAN total energy at reduced cutoffs with its ground state, 2 runs (4 atoms, 380 eV cutoff, bands to 218 eV, 148 eV response cutoff): 84 s (3×3×3 k-mesh) and 4.6 min (4×4×4 k-mesh) on 16 vCPUs.", "VASP, RPA@r²SCAN total energy at reduced cutoffs with its ground state (4 atoms, 5×5×5 k-mesh, 380 eV cutoff, bands to 218 eV, 148 eV response cutoff): 8.7 min on 32 vCPUs (Intel Xeon).", "Together these used 10 vCPU-hours."]}}